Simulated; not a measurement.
{"formula": "SrBeF4", "space_group": "P2_1/c", "property": "Seebeck coefficient against doping and temperature", "of": {"carriers": "holes"}, "method": {"name": "Boltzmann equation at a constant relaxation time, on HSE06's bands with spin–orbit coupling, as our own script fitted them to its levels and r²SCAN's", "program": "The DFT code and BoltzTraP2 26.3.1", "known_error": "In our only tests with gaps over 1 eV in r²SCAN, on three oxides and TiCoSb, whose gaps reach 2.2 eV, it fell short of all 14 measured coefficients, typically by a third. Our checks add no k-points between the lines that a note describes, so a value can occasionally be off by several times what they show, above all where many bands cross near an edge, as in a supercell."}, "notes": ["Each mass is that of one parabolic band with as many holes and the same conductivity or Seebeck coefficient.", "The values without an axis are for grains of all orientations side by side. In so low a symmetry the axes are the conductivity's principal ones, which are found anew at each doping and temperature.", "While one sign of carrier conducts, the coefficient depends on how the relaxation time changes with energy, and not on its length. The second set of values has scattering in proportion to the density of states, which in doped crystals missed measurements by more, nearly always falling short, and sometimes had the wrong sign.", "Doping only moves the Fermi level in the static crystal's bands, which is crude at 10²¹ per cm³. Phonon drag and polarons are left out, and whether the crystal can be so doped or so heated isn't calculated.", "The remaining notes are on the crystal's structure and ground state.", "The gap of a halide in r²SCAN is typically 25 to 35% too narrow, by our tests."], "caution": "Some of these results are doubtful; see the notes after them.", "structure": {"cell": {"a": 5.315, "b": 8.209, "c": 8.572, "beta": 127.76}, "sites": [["Sr", "4e", 0.0357, 0.1907, 0.3334], ["Be", "4e", 0.4318, 0.5475, 0.6835], ["F", "4e", 0.2064, 0.0889, 0.6794], ["F", "4e", 0.2395, 0.6811, 0.528], ["F", "4e", 0.3036, 0.5464, 0.8047], ["F", "4e", 0.4105, 0.1221, 0.1009]], "relaxed_in": "r²SCAN", "starting_structure": "a calculated one from the Materials Project"}, "values": {"net_doping_per_cm3": [1e+18, 1e+19, 1e+20, 1e+21], "seebeck_coefficient_microvolt_per_K": {"300 K": [789, 591, 393, 197], "600 K": [856, 658, 460, 262], "900 K": [894, 696, 497, 300]}, "seebeck_coefficient_with_scattering_by_density_of_states_microvolt_per_K": {"300 K": [743, 545, 348, 164], "600 K": [828, 630, 432, 236], "900 K": [872, 673, 475, 278]}, "seebeck_coefficient_by_axis_microvolt_per_K": {"best conducting": {"300 K": [795, 596, 398, 202], "600 K": [853, 655, 456, 258], "900 K": [884, 686, 487, 289]}, "second": {"300 K": [768, 570, 372, 175], "600 K": [855, 657, 458, 264], "900 K": [908, 709, 511, 315]}, "third": {"300 K": [788, 589, 392, 202], "600 K": [907, 709, 511, 318], "900 K": [966, 767, 569, 373]}}, "conductivity_over_relaxation_time_1e18_per_ohm_m_s": {"300 K": [0.0028, 0.028, 0.28, 2.5], "600 K": [0.0017, 0.017, 0.17, 1.6], "900 K": [0.0012, 0.012, 0.12, 1.2]}, "conductivity_over_relaxation_time_by_axis_1e18_per_ohm_m_s": {"best conducting": {"300 K": [0.0064, 0.063, 0.63, 5.9], "600 K": [0.004, 0.04, 0.4, 3.8], "900 K": [0.0028, 0.028, 0.28, 2.7]}, "second": {"300 K": [0.0016, 0.016, 0.16, 1.4], "600 K": [0.00091, 0.0091, 0.09, 0.85], "900 K": [0.00068, 0.0068, 0.067, 0.65]}, "third": {"300 K": [0.00037, 0.0037, 0.036, 0.32], "600 K": [0.00028, 0.0028, 0.027, 0.27], "900 K": [0.00027, 0.0027, 0.027, 0.27]}}, "fermi_level_below_the_valence_band_top_eV": {"300 K": [-0.18, -0.12, -0.06, 0.0], "600 K": [-0.42, -0.3, -0.18, -0.06], "900 K": [-0.68, -0.5, -0.32, -0.14]}, "conductivity_mass_in_electron_masses": {"300 K": [10, 10, 10, 11], "600 K": [16, 16, 16, 17], "900 K": [23, 23, 23, 23]}, "seebeck_mass_in_electron_masses": {"300 K": [9.9, 9.9, 9.8, 9.4], "600 K": [8.3, 8.3, 8.3, 8.1], "900 K": [7.4, 7.4, 7.4, 7.3]}, "highest_power_factor_over_relaxation_time_1e10_W_per_m_K2_s": {"300 K": 9.8, "600 K": 11, "900 K": 11}, "doping_at_that_power_factor_per_cm3": {"300 K": 1e+21, "600 K": 1e+21, "900 K": 1e+21}, "seebeck_coefficient_at_that_power_factor_microvolt_per_K": {"300 K": 197, "600 K": 262, "900 K": 300}, "gap_of_these_bands_eV": 9.99}, "ground_state": {"method": "r²SCAN", "program": "dft", "energy_above_hull_meV_per_atom": 7, "magnetic_order": "none"}, "notes_on_the_results": {"notes": ["The holes are so heavy that they may hop rather than move in bands, which the calculation assumes.", "The bands are r²SCAN's, corrected by a fit to HSE06's own levels at 38 k-points. Near the edges the fit misses a point that is left out of it by about 1 meV, on average.", "The bands have a gap of 9.99 eV, against a gap of 8.62 eV in r²SCAN with spin–orbit coupling.", "Within 0.3 eV of their top, the valence bands have maxima at Γ (one valley), at the zone-boundary point k = (0, 0.5, 0) (one valley, 0.02 eV lower), at the zone-boundary point k = (0, 0.5, 0) (one valley, shared by 2 bands, 0.11 eV lower), at a point near k = (0.18, 0, 0.24) (2 valleys, 0.19 eV lower) and further off at other points. Here k is in the reciprocal axes of the conventional cell. Valleys with a barrier of under 15 meV between them count as one. Where two bands cross, the interpolation can make the crossing look like a valley.", "The sums count the calculated bands' states within 1.2 eV of the band edges, with BoltzTraP2's limit on the Fermi function's argument (fd._FD_XMAX) set to 60. For the second set, our script finds the mean squared velocity at each energy in bins of 0.005 meV, on up to eight randomly shifted k-meshes.", "BoltzTraP2 interpolated the bands from 415 k-points that symmetry leaves distinct, and misses further points near the edges by about 1 meV. The crystal's lattice planes lie up to 8.2 Å apart, so each k-point near a band edge was put on a line of 12 across the zone, at right angles to those planes. As a check, the sums were repeated with lines of half as many, and with a Fourier series that is smoother from one line to the next, each time with other random shifts. That changes the given tables of Seebeck coefficients and conductivities by 5% or less, with a coefficient's size taken as at least 86 μV/K and at most 500.", "The highest power factor is sought among the dopings of 10¹⁷ to 10²¹ per cm³ that give the coefficient the carriers' own sign, and leave the Fermi level within 0.5 eV of the gap. At 300, 600 and 900 K it is still rising at one of those limits.", "The remaining notes are on the crystal's structure and ground state.", "The crystal lies 7 meV per atom above another structure of this formula, one built by analogy with a form of SrBeH₄, in space group P2_1/c too but with its atoms arranged differently."]}, "run_times": {"this_property": ["r²SCAN+SOC single point with band energies, 4 runs (24 atoms, 36 k-points): from 28 s (bands at 8 k-points) to 63 s (bands at 74 k-points) on 16 vCPUs (Intel Xeon), summing to 3.1 min.", "Gaussian-process model of a hybrid's correction to the bands, 3 runs: 1 s each on 4 vCPUs (AMD EPYC), summing to 3 s.", "HSE06+SOC single point with band energies, 2 runs (24 atoms, 12 k-points, light settings): 3.2 min (bands at 12 k-points) and 4.8 min (bands at 18 k-points) on 16 vCPUs (Intel Xeon).", "r²SCAN+SOC single point with band energies, 3 runs (24 atoms, 36 k-points): from 63 s to 3.4 min (both of those: bands at 96 k-points) on 16 vCPUs (Intel Xeon), summing to 6.6 min.", "BoltzTraP2, band interpolation and Boltzmann transport, 3 runs (24 atoms, 26 bands): from 50 s to 83 s (both of those: 415 irreducible k-points) on 4 vCPUs (AMD EPYC), summing to 3.2 min.", "BoltzTraP2, band interpolation and search for valleys (24 atoms, 26 bands, 134 irreducible k-points): 5 s on 4 vCPUs (AMD EPYC).", "Together these used 5.0 vCPU-hours."]}}